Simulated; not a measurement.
{"formula": "Rb3LiCu2Cl8", "space_group": "C2/m", "property": "refractive index and optical absorption", "method": {"name": "r²SCAN+rVV10 by independent particles, moved to HSE06's gap, without excitons, local fields, phonons or spin–orbit coupling", "program": "dft", "known_error": "We have no test on magnets, and in our tests on 54 other crystals with direct gaps over 1.2 eV, it missed the refractive index measured below the gap by 3% on average."}, "notes": ["The onsets share the error of HSE06's gap. In our tests on 44 magnetic insulators of 3d metals, HSE06 missed the measured gap, mostly an edge of absorption, by 0.7 eV on average, and was usually too wide.", "The remaining notes are on the crystal's structure and ground state.", "Without a U, the gap in r²SCAN+rVV10 of a compound with moments on an open d shell can be several times too narrow.", "r²SCAN+rVV10 can choose the wrong magnetic order, or give one to a crystal that really has none."], "caution": "Some of these results are doubtful; see the notes after them.", "values": {"refractive_index_at_long_wavelengths": 1.76, "electronic_permittivity": 3.11, "refractive_index_at_589_nm": 2.05, "refractive_index_at_589_nm_by_polarisation": {"at 33° from c": 1.79, "at 27° from a": 1.92, "along b": 2.38}, "birefringence_at_long_wavelengths": 0.099, "birefringence_at_589_nm": 0.594, "abbe_number": null, "onset_of_direct_absorption_at_1_per_μm_eV": 2.21, "onset_above_band_gap_eV": 0.02, "onset_of_direct_absorption_at_10_per_μm_eV": 2.25, "direct_absorption_at_589_nm_per_μm": 0, "efficiency_of_an_ideal_solar_cell_0.5_μm_thick_by_direct_absorption_percent": 17.6}, "structure": {"cell": {"a": 11.825, "b": 7.052, "c": 8.963, "beta": 95.02}, "sites": [["Rb", "2a", 0, 0, 0], ["Rb", "4i", 0.3472, 0, 0.6289], ["Li", "2c", 0, 0, 0.5], ["Cu", "4i", 0.3185, 0, 0.2131], ["Cl", "4i", 0.1629, 0, 0.3324], ["Cl", "4i", 0.3481, 0, 0.9784], ["Cl", "8j", 0.0926, 0.2369, 0.6863]], "relaxed_in": "r²SCAN+rVV10", "starting_structure": "a calculated one from the Alexandria database"}, "ground_state": {"method": "r²SCAN+rVV10", "program": "dft", "energy_above_hull_meV_per_atom": 72, "magnetic_order": "antiferromagnetic"}, "notes_on_the_results": {"notes": ["Every transition is moved up by 1.87 eV, which makes the least direct gap 2.21 eV, as in HSE06. That is also its band gap, to within 0.02 eV.", "The transition across r²SCAN+rVV10's least direct gap is forbidden or nearly so: its Kane energy 2|p|²/m is under 0.01 eV. No transition at that point up to 3.0 eV higher has a mean Kane energy of 1 eV. But absorption is strong just above that gap, so the transition across the least direct gap doesn't describe the edge.", "Some polarisation reaches 1 per μm at 2.21 eV, and at 2.68 eV all of them do, a spread of 0.47 eV. The first polarisation lies along b and the last along c, 90° apart.", "Up to 9 eV, the mean ε₂, smoothed by 0.1 eV, has 5 peaks, of which the lowest in energy and the most prominent are 1.9 at 2.3 eV, 1.6 at 3.1 eV, 0.73 at 5.3 eV and 0.39 at 6.8 eV.", "The mean index doesn't rise from 656 nm to 486, where it is 1.91 and 1.78, so it has no Abbe number.", "Sunlight (AM1.5G) offers 10.9 mA/cm² above the band gap of 2.19 eV, of which a film 500 nm thick on a mirror, with no reflection at its front, absorbs 10.1. With only the radiative loss of a perfect absorber with that gap, a film's efficiency would be 17.6%. That is as uncertain as the absorption near the edge.", "The shift exceeds the gap that it corrects, so the strength of the absorption near the edge is uncertain. Where that absorption is strong, the index is uncertain too, even at long wavelengths. In a magnet one shift for all transitions is crude, and those within an ion's own shell, which colour many such crystals, are missing.", "The remaining notes are on the crystal's structure and ground state.", "The crystal's relaxation began in space group P-3m1 with 14 atoms in the primitive cell, and didn't keep that symmetry.", "Against the structure on which the magnetic orders were first compared, the lowest one's relaxation strains the crystal by up to 5.3% and shifts atoms by up to 0.20 Å."]}, "run_times": {"this_property": ["HSE06 single point with band energies (28 atoms, 12 k-points, bands at 8 k-points, spin-polarised): 69 s on 32 vCPUs (Intel Xeon).", "r²SCAN+rVV10 single point with independent-particle optics (28 atoms, 144 k-points, 257 bands, k·p interpolation between the k-points, spin-polarised): 6.0 min on 16 vCPUs (Intel Xeon).", "r²SCAN+rVV10 single point with independent-particle optics (28 atoms, 144 k-points, 1 k-point for the optics, 36 empty bands, spin-polarised): 2.3 min on 16 vCPUs (Intel Xeon).", "Together these used 2.8 vCPU-hours."]}}